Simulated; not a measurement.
{"formula": "CoRhTiSe4", "space_group": "Cm", "property": "lattice thermal conductivity", "of": {"temperature_K": 300}, "method": {"name": "the phonons' Boltzmann equation by relaxation times, with three-phonon and isotope scattering but none by spins, and wave-like tunnelling between branches, on forces from r²SCAN", "program": "The DFT code and phono3py 4.13, with our own scripts for the force constants", "known_error": "In our tests near 300 K, some in PBEsol, crystals that were too anharmonic for this method or had imaginary modes came out at 0.3 to 4 times the measured value."}, "notes": ["Co and Rh are ordered here on sites with like surroundings, over which a real sample may mix them at random. The conductivity is the ordered model's. Scattering by disorder is left out, so the disordered alloy's may be several times lower, above all where it mixes unlike masses.", "The forces are those of the antiferromagnetic state that was calculated, at 0 K. Heat that the spins carry is left out, and so is their scattering of phonons. That scattering would lower the lattice's part, above all where the spins are disordered. In our test at 300 K, MnF₂, MnO and MnTe, and NiO and Fe₂O₃ with a U, came out at 0.7 to 1.4 times their measured conductivities, but Cr₂O₃ at 3.4 times.", "An element's sites are numbered in the order in which the structure lists them.", "Wavevectors q are in the reciprocal axes of the conventional cell.", "The remaining notes are on the crystal's structure and ground state.", "r²SCAN's large moments can open a gap in a chalcogenide or pnictide of Fe, Co or Ni that is really a metal, as FeSe is, though a real gap may also be over twice as wide.", "r²SCAN can choose the wrong magnetic order, or give one to a crystal that really has none.", "r²SCAN puts the magnetic metals Cr, Fe and Co too low in energy beside many of their compounds, so this crystal's energy above the hull may be too high."], "caution": "Some of these results are doubtful; see the notes after them.", "structure": {"cell": {"a": 13.303, "b": 3.647, "c": 6.089, "beta": 117.6}, "sites": [["Co", "2a", 0, 0, 0], ["Rh", "2a", 0.2838, 0, 0.2926], ["Ti", "2a", 0.7711, 0, 0.6916], ["Se", "2a", 0.1369, 0, 0.4398], ["Se", "2a", 0.3861, 0, 0.0287], ["Se", "2a", 0.667, 0, 0.9903], ["Se", "2a", 0.9167, 0, 0.5502]], "relaxed_in": "r²SCAN", "starting_structure": "a calculated one from the Open Quantum Materials Database"}, "values": {"conductivity_W_per_m_K": null}, "ground_state": {"method": "r²SCAN", "program": "dft", "energy_above_hull_meV_per_atom": 12, "magnetic_order": "antiferromagnetic", "kind_of_order_is_decided_in_this_method": false}, "notes_on_the_results": {"notes": ["The conductivity isn't settled, since the fitted force constants give imaginary phonons, among them one of 10i cm⁻¹ at q = (1/2, 0, −1/12) (in the Brillouin zone of Cm), moving the atoms mostly along b, with 59% of its kinetic energy on Se (17% on Se3 and 16% on Se2), 19% on Rh and 14% on Co, which may be the fit's error or a real instability.", "With the imaginary modes simply left out, phono3py gives 4.4 W/(m K) at 300 K, as a mean over directions, with principal values from 2.3 to 5.9. That is by relaxation times and tunnelling, and without four-phonon scattering. It may be far off, and counts as no value. In our test in DFT, five real crystals with modes of up to 110i cm⁻¹ came out at 0.3 to 1.9 times their measured conductivities.", "Its harmonic spectrum, by frozen waves, leaves it unsettled whether any mode is imaginary. The lowest came out at 6i cm⁻¹ at q = (2/3, 0, −1/6)."]}, "run_times": {"this_property": ["Drawing of randomly displaced supercells: 2 s on 4 vCPUs (AMD EPYC).", "r²SCAN single point, 104 runs (spin-polarised): from 50 s (42 atoms, 18 k-points) to 4.2 min (70 atoms, 24 k-points) on 16 vCPUs (AMD EPYC), summing to 3.8 h.", "phono3py, harmonic phonons, after a fit of force constants to given forces (7 atoms, 1,530 q-points): 70 s on 16 vCPUs (AMD EPYC).", "phono3py, phonon Boltzmann transport by relaxation times with three-phonon scattering, after a fit of force constants to given forces (7 atoms, 1,530 q-points): 4.3 min on 16 vCPUs (AMD EPYC).", "Together these used 63 vCPU-hours."]}}